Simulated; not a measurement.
{"formula": "FeCo2CuN", "space_group": "P4/mmm", "property": "band gap", "method": {"name": "HSE06, without phonons or spin–orbit coupling", "program": "dft", "known_error": "In our tests HSE06 left no gap in two magnets that are measured to have one of about 1 eV or more."}, "notes": ["The calculation keeps the crystal's symmetry, so it could miss a gap that needs orbitals or charges to order, or atoms to pair.", "The remaining notes are on the crystal's structure and ground state.", "r²SCAN can give a metal moments that are too large, or that the real one lacks, and can choose the wrong order.", "r²SCAN puts the magnetic metals Cr, Fe and Co too low in energy beside many of their compounds, so this crystal's energy above the hull may be too high."], "caution": "Some of these results are doubtful; see the notes after them.", "values": {"band_gap_eV": 0.0}, "structure": {"cell": {"a": 3.715, "c": 3.795}, "sites": [["Fe", "1a", 0, 0, 0], ["Co", "2e", 0, 0.5, 0.5], ["Cu", "1c", 0.5, 0.5, 0], ["N", "1b", 0, 0, 0.5]], "relaxed_in": "r²SCAN", "starting_structure": "a calculated one from the Alexandria database"}, "ground_state": {"method": "r²SCAN", "program": "dft", "energy_above_hull_meV_per_atom": 108, "band_gap_eV": 0.0, "magnetic_order": "ferromagnetic"}, "notes_on_the_results": {"notes": ["Neither spin has a gap at the Fermi level in HSE06.", "HSE06's state is the lower of two that were found with the d or f orbitals filled differently, by 8 meV per atom."]}, "run_times": {"this_property": ["HSE06 single point with band energies, 2 runs (5 atoms, 250 k-points, bands at 8 k-points, spin-polarised): 22 to 30 s each on 16 vCPUs (AMD EPYC).", "PBEsol+U single point, 2 runs (5 atoms, 54 k-points, spin-polarised): 5 to 6 s each on 4 vCPUs (AMD EPYC).", "PBEsol+U search for the lowest filling of the orbitals (5 atoms, 54 k-points, spin-polarised, light settings): 17 s on 4 vCPUs (AMD EPYC).", "Together these used 16 vCPU-minutes."]}}